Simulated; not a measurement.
{"material": "amorphous Al₆₈Hf₃₂ oxide", "nominal_atomic_percent": {"Al": 25.56, "Hf": 12.03, "O": 62.41}, "how_its_cells_were_made": "The learned potential PET-MAD-S 1.6 cooled 6 melts of about 100 atoms (starting temperature 3800 to 4400 K) at 83 to 98 K/ps, with its pressure corrected to DFT's, to 45% of their starting temperature, and then to 300 K in a few ps. VASP, in r²SCAN+rVV10 without spin, then relaxed each glass's atoms and volume at 0 K. Springs kept the hot anions from pairing. So fast a quench leaves more disorder than a real glass has, and the composition may really crystallise or unmix.", "cell": "Number 2 of 6. One cell's values scatter about the glass's.", "atoms_in_the_cell": {"Al": 26, "Hf": 12, "O": 63}, "structure": {"method": "A learned potential's quench, last relaxed in r²SCAN+rVV10 by our DFT code.", "cubic_cell_side_angstrom": 10.234, "positions_angstrom": {"Al": [[2.41, 1.13, 9.25], [4.22, 9.71, 4.9], [1.36, 8.47, 5.67], [5.96, 2.9, 5.31], [9.6, 2.04, 1.69], [9.82, 9.04, 8.16], [9.01, 6.57, 9.4], [6.0, 6.72, 9.64], [3.95, 2.19, 3.6], [8.46, 1.24, 9.37], [5.42, 1.64, 8.56], [10.16, 7.49, 3.39], [0.1, 1.24, 6.85], [4.21, 8.15, 7.12], [8.41, 1.09, 4.53], [0.23, 5.28, 1.62], [0.19, 5.29, 6.58], [5.65, 4.55, 2.35], [1.4, 1.41, 3.92], [5.39, 8.24, 2.25], [7.25, 8.76, 4.2], [6.58, 3.94, 10.06], [8.58, 7.14, 5.86], [7.79, 6.09, 2.02], [2.38, 4.35, 4.82], [3.83, 3.07, 0.68]], "Hf": [[7.86, 3.95, 7.3], [1.54, 9.2, 1.89], [2.03, 6.51, 9.07], [4.55, 4.56, 7.61], [5.24, 5.95, 4.9], [8.99, 4.1, 4.04], [6.37, 1.23, 2.22], [6.95, 9.5, 7.33], [0.72, 3.51, 8.95], [3.23, 6.41, 2.14], [3.93, 8.97, 10.02], [8.13, 9.17, 1.05]], "O": [[3.04, 0.68, 4.28], [8.42, 2.25, 3.14], [6.37, 3.1, 1.43], [6.15, 4.58, 6.08], [5.56, 1.48, 4.21], [2.33, 2.94, 3.73], [1.54, 5.02, 7.71], [0.7, 0.9, 2.36], [9.88, 8.42, 1.81], [10.16, 3.68, 2.31], [5.16, 6.47, 2.93], [2.95, 8.25, 8.38], [7.23, 7.76, 2.38], [4.98, 3.14, 9.49], [9.88, 2.29, 10.14], [0.38, 7.0, 6.04], [0.63, 4.42, 5.07], [0.68, 9.62, 6.86], [9.01, 5.74, 0.73], [3.41, 3.87, 6.16], [1.19, 5.06, 0.11], [3.5, 8.62, 2.31], [9.76, 3.06, 7.23], [3.17, 5.79, 4.18], [8.93, 8.14, 4.47], [7.54, 10.11, 5.52], [5.51, 8.14, 8.48], [9.29, 5.95, 3.12], [3.89, 5.67, 9.13], [4.91, 7.42, 0.66], [8.87, 0.61, 7.66], [6.46, 5.44, 0.85], [10.22, 1.32, 5.03], [5.62, 2.49, 7.06], [4.42, 6.42, 6.66], [7.17, 4.9, 3.29], [4.99, 3.8, 3.93], [2.33, 7.58, 0.54], [7.62, 2.9, 9.06], [9.29, 9.76, 9.72], [3.12, 8.5, 5.68], [4.06, 0.61, 8.96], [0.2, 7.52, 8.93], [9.26, 5.21, 8.27], [8.43, 8.09, 7.38], [2.19, 10.12, 0.21], [7.79, 2.75, 5.42], [5.09, 9.65, 6.5], [6.49, 5.18, 8.6], [5.47, 9.04, 3.86], [1.42, 1.7, 7.95], [8.06, 1.06, 0.95], [1.27, 6.46, 2.53], [3.95, 4.57, 1.57], [7.81, 10.13, 3.1], [6.76, 7.33, 5.36], [1.15, 8.74, 3.92], [2.4, 2.73, 10.0], [4.24, 1.8, 1.88], [7.62, 7.59, 9.92], [5.87, 9.74, 1.19], [6.72, 0.52, 8.89], [8.67, 5.34, 5.86]]}}, "density": {"method": "The volume that VASP's r²SCAN+rVV10 gave after the learned potential's quench.", "known_error": "It was 4% from the measured density (root mean square) in 45 oxide glasses and dense films.", "g_per_cm3": 5.97}, "thermal_conductivity": {"method": "Calculated by the harmonic theory of Allen and Feldman, in r²SCAN+rVV10 without spin, by our plane-wave PAW DFT code. That relaxed the cell's atoms again at its volume, to 0.003 eV/Å, and found its force constants by perturbation theory, at 500 eV and Γ. They were interpolated to 4×4×4 wavevectors, with the long-ranged forces of the Born charges. A mode's diffusivity sums its couplings to the others by the heat flux, and we gave that sum's delta function a Gaussian's standard deviation of 1.4 meV, which is four spacings of the lower half of the modes. The modes have Bose–Einstein statistics, and the structure is frozen at every temperature. Anharmonicity, the long free paths of sound waves, any electrons' heat and a film's interfaces are left out.", "known_error": "It usually reads low, and it failed its check on films. For about 55 bulk oxide glasses at room temperature, it gave a median 0.8 of the measured value, and 0.65 to 1.1 for eight in ten. About a quarter of those were measured as diffusivities, which we multiplied by our own heat capacities. For 19 oxide and nitride films the median was 0.8 too, but that range was 0.5 to 1.6, and it predicted the changes between one laboratory's films no better than assuming none. In–Zn and In–Ga–Zn oxides read 0.45 to 0.75, and no oxide of Hf or Zr could be checked. Other temperatures are nearly unchecked, and the cold values can be much lower still, as Si₃N₄'s was at 100 K.", "at_300_k_w_per_m_k": 1.11, "along_x_y_and_z_at_300_k_w_per_m_k": [1.16, 1.01, 1.15], "by_temperature_w_per_m_k": {"100 K": 0.388, "150 K": 0.628, "200 K": 0.831, "250 K": 0.988, "300 K": 1.11, "400 K": 1.26, "500 K": 1.35, "600 K": 1.4}}, "dielectric_response": {"method": "Perturbation theory in r²SCAN+rVV10 by our DFT code, on a shifted 2×2×2 mesh, with the ions' part from the harmonic modes at Γ. One soft mode can dominate that part in a cell.", "known_error": "These weren't themselves checked against measurements. In 356 oxide cells both constants were a median 2% above those of a method in VASP, whose static constant erred by about 25% against measured oxides. That one was 1.6 to 1.8 times too high for five of nine films with much La or Zr, and only 0.4 to 0.6 of the four highest measured constants, those of Nb₂O₅, SrTa₂O₆, LaLuO₃ and a bismuth borate.", "electronic_dielectric_constant": 3.52, "static_dielectric_constant": 13.5, "mean_born_charges_e": {"Al": 2.94, "Hf": 4.69, "O": -2.11}}, "run_times": ["r²SCAN+rVV10 relaxation, perturbation theory with a field and Allen–Feldman sums in our DFT code (101 atoms): 399 s on 16 vCPUs (AMD EPYC)."]}